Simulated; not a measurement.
{"formula": "Ba2SrCaAu", "space_group": "P4/mmm", "property": "optical response and colour of a metal", "method": {"name": "r²SCAN", "program": "dft", "known_error": "In our tests on 21 metals, its reflectance near 633 nm missed the measured one by 4 percentage points in the median, but by 19 to 28 in copper, TiN and AuAl₂, and in an earlier test by 38 in VN."}, "notes": ["The spectrum is that of independent particles, without local fields or spin–orbit coupling. The free electrons' damping isn't calculated, but taken as 0.1 eV. The transitions between bands are smeared by 0.1 eV, and their lifetimes, which would smooth peaks and dips, are left out.", "A reflectance is a flat surface's at normal incidence, and the colour is that of its mirror reflection in daylight. They and ε are means over polarisations. The film is free-standing and has that mean ε, and the sunlight is AM1.5G. The sphere is far smaller than the wavelength, and a value for a range is a mean over photon energy. The dip is the lowest clear local minimum from 390 to 750 nm, and its place is only rough.", "r²SCAN puts the filled d bands of Au too high, so any transitions from them begin too low, in a true metal by some tenths of an eV.", "The lowest plasmon is taken as the first energy at which ε₁ rises through zero with an ε₂ under 2, or under 5 if that zero is sharp. The strongest peak of energy loss can lie far higher."], "structure": {"cell": {"a": 6.413, "c": 6.235}, "sites": [["Ba", "2e", 0, 0.5, 0.5], ["Sr", "1a", 0, 0, 0], ["Ca", "1c", 0.5, 0.5, 0], ["Au", "1b", 0, 0, 0.5]], "relaxed_in": "r²SCAN", "starting_structure": "a calculated one from the Alexandria database"}, "values": {"unscreened_plasma_energy_of_free_electrons_eV": 2.57, "least_unscreened_plasma_energy_over_polarisations_eV": 2.47, "polarisation_of_plasmon_and_onset": "none, as they are those of the mean ε", "lowest_plasmon_eV": 3.75, "interband_onset_eV": null, "width_of_clear_window_above_plasmon_eV": 0.11, "reflectance_percent": {"450 nm": 51, "550 nm": 65, "633 nm": 75, "650 nm": 76}, "permittivity_at_633_nm": {"ε1": -8.4, "ε2": 4.5}, "dip_in_reflectance": {"wavelength_nm": 400, "reflectance_percent": 43}, "interband_ε2": {"0.5 eV": 52, "0.75 eV": 36, "1 eV": 30, "1.25 eV": 22, "1.5 eV": 15, "2 eV": 4.1, "3 eV": 2.4, "5 eV": 2.5}, "plasmonic_quality_−ε1/ε2_at_633_nm": 1.9, "colour_CIELAB": {"L*": 85, "a*": 2, "b*": 13, "C*": 13}, "sunlight_absorbed_by_an_opaque_piece_percent": 34, "daylight_through_a_10_nm_film_percent": 63, "width_of_hyperbolic_range_eV": 0.0, "absorption_of_a_small_sphere_in_water_um2_per_um3": {"400 to 700 nm": 67, "700 to 1350 nm": 6.3}, "mean_interband_ε2_from_800_to_2500_nm": 29}, "ground_state": {"method": "r²SCAN", "program": "dft", "energy_above_hull_meV_per_atom": 70, "magnetic_order": "none"}, "notes_on_the_results": {"notes": ["The free electrons' plasma energy is 2.57 eV (2.6 across c and 2.5 along c). With the transitions between bands, the lowest plasmon lies at 3.75 eV, where the mean ε₁ rises through zero and ε₂, with the free electrons' part, is 0.86. By axis, the lowest plasmons are: 3.72 eV across c and 3.82 eV along c.", "Up to 8 eV, the mean ε₂ of the transitions between bands has local peaks of 3.4 at 5.3 eV and 1.1 at 7.4 eV. It is already over 1 at 0.3 eV, the lowest energy that is looked at, so no onset is given. But it falls under 1 higher up. Counting only energies below 5 eV, it stays there longest from 3.51 eV, and that stretch ends at 3.86 eV. It stays under 1 from the plasmon up to 3.86 eV, which is a clear window of 0.11 eV.", "At 633 nm, depending on the polarisation, it reflects 76% across c and 72% along c, a contrast of 4 points.", "Between 0.5 and 5 eV, a small sphere of it in water absorbs with its most prominent peak at 3.33 eV, where its cross-section for each volume is 119 μm² per μm³ and ε is −2.5 + 1.7i for the polarisation that absorbs most. The sphere's plasmon needs ε₁ near −3.5 and a small ε₂.", "From 5.30 eV to 5.67 eV, ε₁ is negative for one polarisation and positive for another, and that is the widest of several such stretches. But to count as hyperbolic it has to be larger in size than ε₂ in both, and no such range is 0.05 eV wide. Within that stretch it comes nearest at 5.50 eV, where ε is −0.90 + 3.1i across c and 0.89 + 3.0i along c."]}, "run_times": {"this_property": ["r²SCAN single point with independent-particle optics (5 atoms, 250 k-points, 116 bands, k·p interpolation between the k-points): 1.8 min on 4 vCPUs (Intel Xeon)."]}}